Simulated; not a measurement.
{"formula": "Ag3HfCl8", "space_group": "C222", "property": "magnetic ground state among collinear orders", "method": {"name": "r²SCAN+rVV10", "program": "dft", "known_error": "On oxides and halides that come out as metals without a U in our tests, it told rightly whether a magnet has a net moment or is an antiferromagnet in 25 of 44, and gave moments to 32 of 38 that have no magnetic order. Its competing phases and elements may have used any of our builds. Put on one zero, their energies agreed within 0.13 meV per atom in nine of ten, but about one magnetic run in fifty ended in another state."}, "notes": ["The moments are spins alone, and a site's is that within a sphere whose radius is about 0.4 of its atom's shortest bond.", "A label such as Ag1 counts that element's sites, in the structure's order.", "The values with spin–orbit coupling rest on a further run, with no atom moved and the spins started along c. All the others leave it out.", "Without a U, r²SCAN+rVV10 can turn an insulating oxide or halide with moments into a metal.", "r²SCAN+rVV10 can give a metal moments that are too large, or that the real one lacks, and can choose the wrong order."], "caution": "Some of these results are doubtful; see the notes after them.", "structure": {"cell": {"a": 7.077, "b": 10.965, "c": 7.667}, "sites": [["Ag", "2a", 0, 0, 0], ["Ag", "4k", 0.25, 0.25, 0.7637], ["Hf", "2d", 0, 0, 0.5], ["Cl", "4g", 0, 0.2301, 0], ["Cl", "4h", 0, 0.2269, 0.5], ["Cl", "8l", 0.2501, -0.0039, 0.7209]], "relaxed_in": "r²SCAN+rVV10", "starting_structure": "a calculated one from the Alexandria database"}, "values": {"magnetic_order": "ferromagnetic", "kind_of_order_is_decided_in_this_method": false, "net_moment_μB_per_formula_unit": 0.35, "magnetisation_T": 0.014, "site_moments_μB": {"Ag1": 0.14, "Cl1": 0.05}, "spin_polarisation_at_fermi_level_percent": -57, "with_spin_orbit": {"net_spin_moment_μB_per_formula_unit": 0.35}, "without_it_on_the_same_k_points": {"net_spin_moment_μB_per_formula_unit": 0.36}, "list_of_orders": [{"order": "parallel spins", "energy_meV_per_magnetic_atom": 0}, {"order": "no moments", "energy_meV_per_magnetic_atom": 9.2}]}, "ground_state": {"method": "r²SCAN+rVV10", "program": "dft", "energy_above_hull_meV_per_atom": 30}, "notes_on_the_results": {"notes": ["By their coarse meshes of k-points, the list's energies can be several meV off.", "The polarisation is averaged over about 0.1 eV, and is negative since it favours the minority spin.", "The magnetic order is undecided, since a rougher run with opposed spins, which are slight within the atomic spheres, ended near or below parallel spins and wasn't followed up. The values are for the lowest of the other states.", "No state is clearly lower than this one, of those found from ten collinear starts. The list's distances and energies, per magnetic atom, are from rougher runs with fewer k-points, on the structure relaxed from parallel spins. With the two compared states relaxed and with the full k-points, the best other state lies 8.2 meV per magnetic atom higher. One rougher run, whose opposed spins are slight within the atomic spheres, ended 0.2 meV per magnetic atom above parallel spins, and isn't counted among the other states. So parallel spins may lead by less or not at all. The atoms that count as magnetic here are 1/3 of the Ag.", "The ground state's Fermi level lies about 0.6 eV below a gap of about 2.2 eV, with 1 hole between them for every 12 atoms."]}}